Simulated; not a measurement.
{"property": "XPS core-level shifts at a defect", "host": "monoclinic HfO₂", "formula": "HfO2", "space_group": "P2_1/c", "defect": "Lu on a site of Hf next to Ta on a site of Hf", "symbol": "Lu_Hf–Ta_Hf(0)", "charge": 0, "series": ["Core-level shifts of Lu in monoclinic HfO₂", "Core-level shifts of Ta in monoclinic HfO₂", "Core-level shifts of the host's atoms around a guest on a site of Hf next to Ta on a site of Hf in monoclinic HfO₂"], "method": "Every value is calculated by DFT, and not measured, in the plane-wave PAW program VASP 6.6.1. The cell has 144 sites, on a lattice from r²SCAN in our DFT code, with one mean-value k-point, a cutoff of 410 eV, a finer grid for the density than usual and the PAW files Hf_sv_GW, Lu, O and Ta_pv. The start is the lowest state of this charge in an earlier search of many sites, shapes and spins, in r²SCAN and HSE06. Its relaxation is in the meta-GGA r²SCAN, as a closed shell. That state's bonds, charges and core levels are used to choose at most three atoms, within 5.5 Å of the defect. On that structure, r²SCAN, the screened hybrid HSE06 and the GGA PBEsol give each one's binding energy as the difference of two total energies (ΔSCF), without and with a whole core hole. Its electron leaves the cell, the valence electrons relax, and the atoms and the other core electrons are held. The hole has no spin, and there is no spin–orbit coupling. Such an energy holds a constant of the PAW file, so only its shift is given, from a reference in the same supercell. Our own code aligns each cell with the perfect one by its far atoms' core levels, and takes out the potential of a charged defect's images, as Kumagai and Oba's point charges (Phys. Rev. B 89, 195205) in the crystal's calculated static permittivity. Bader charges are from critic2, with the smooth valence density summed in the whole density's basins, so they can differ from all-electron ones. The warm-ups start from neutral atoms' density, which in a charged cell draws a harmless warning from VASP's mixer (BRMIX).", "definitions": "A positive shift is to a higher binding energy. It's that between two peaks of one sample, with one Fermi level, in the limit of few defects. A defect that moves the Fermi level also moves all the peaks together, which isn't counted. A charged defect's own potential is counted, with no screening by free carriers or by a nearby defect of the other sign. The initial-state part is from the Kohn–Sham core level in the ground state, and the screening part is the rest, which is negative where the electrons screen the hole better than at the reference. The final state is the one that an SCF with a closed shell reached, and there are no satellites, widths or intensities. Few atoms lie beside a dilute defect, so a shift doesn't show that its peak could be seen. A small v is a vacancy.", "lab_check": "This method missed its lab check, whose mark was a mean miss of 25%. On 36 shifts of a host's atom with one or two known bonds changed, r²SCAN's mean miss was 0.63 eV, or 56% of the measured shifts' mean size (59% in HSE06 and 52% in PBEsol). Of the 34 that were measured at 0.3 eV or more, it gave 33 the right sign and 1 almost no shift, but it gave the smaller shift of Si–H in silicon the wrong sign. All are lines of O, C, Si, Ge or As, so no metal's line was checked, and none was measured at a lone defect in a bulk crystal. They are of the same bond at a surface, at an interface or in a film, where its strain, screening and charge differ. Our shift was too large in 13 of the 14 where our defect was charged (mostly O–H), and too small in 15 of the 22 where it was neutral. On 6 shifts between two forms of a guest, mostly in heavily doped or implanted samples, r²SCAN's mean miss was 2.55 eV (89%), with every sign right. Most of that miss is from two shifts in SiO₂ between forms of opposite charge, which it made about 2.5 times too large.", "known_error": "In our tests in r²SCAN, a cell about twice as large moved 35 shifts at 16 charged defects by a mean 0.02 eV (1.5% of their mean size) and at most 0.08, and 12 shifts at 6 neutral ones by a mean 0.04 eV (6%) and at most 0.15, at a deep defect in silicon. A cutoff of 600 eV with harder PAW files for the light elements moved 20 shifts by a mean 0.01 eV (0.7%). Like atoms' core levels in the perfect cells differ by up to 0.04 eV, and mostly by under 0.01, so a shift of under 0.1 eV means little. Searching 61 defects again, with three times the random moves, found a lower state at 7 of their 183 stable charges (4%).", "notes": ["In our test on one pair of gas molecules, the frozen core of this PAW file for Ta made the Ta 4f shift 16% larger than all-electron ΔSCF's in PySCF."], "lines": [{"line": "Lu 4d", "atom": "Lu1", "which": "the defect's own Lu", "neighbours_in_r²SCAN": "7 O at 2.14 to 2.31 Å", "Bader_charge_in_r²SCAN_e": 2.21, "against": "the line of Lu_Hf(-1) in the same crystal", "shift_eV": {"r²SCAN": 0.29, "HSE06": 0.3, "PBEsol": 0.28}, "agreement_between_methods": "The three methods agree on the sign. They span 0.02 eV, or 7% of their mean size.", "parts_in_r²SCAN_eV": {"initial_state": 0.3, "screening": -0.01}, "alignment_and_images_included_in_r²SCAN_eV": 0.14, "reference_sites_in_r²SCAN": [{"neighbours": "7 O at 2.14 to 2.33 Å", "Bader_charge_e": 2.2}]}, {"line": "Ta 4f", "atom": "Ta2", "which": "the defect's own Ta", "neighbours_in_r²SCAN": "7 O at 1.91 to 2.21 Å", "Bader_charge_in_r²SCAN_e": 2.94, "against": "the line of Ta_Hf(+1) in the same crystal", "shift_eV": {"r²SCAN": -0.3, "HSE06": -0.3, "PBEsol": -0.29}, "agreement_between_methods": "The three methods agree on the sign. They span 0.01 eV, or 3% of their mean size.", "parts_in_r²SCAN_eV": {"initial_state": -0.3, "screening": 0.0}, "alignment_and_images_included_in_r²SCAN_eV": -0.26, "reference_sites_in_r²SCAN": [{"neighbours": "7 O at 1.94 to 2.21 Å", "Bader_charge_e": 2.95}]}, {"line": "O 1s", "atom": "O3", "which": "the O whose bonds the defect changes most, or one of several such, which is on or near a site of its own, 1.9 Å from the nearest part of the defect", "neighbours_in_r²SCAN": "1 Ta at 1.91 Å, 1 Hf at 2.17 Å and 1 Lu at 2.20 Å", "Bader_charge_in_r²SCAN_e": -1.24, "against": "the line of O on the same kind of site in the perfect crystal", "shift_eV": {"r²SCAN": 0.14, "HSE06": 0.13, "PBEsol": 0.13}, "shift_from_the_mean_line_of_all_its_sites_eV": {"r²SCAN": -0.11, "HSE06": -0.13, "PBEsol": -0.11}, "agreement_between_methods": "The three methods agree on the sign. They span 0.01 eV, or 8% of their mean size.", "parts_in_r²SCAN_eV": {"initial_state": 0.26, "screening": -0.12}, "alignment_and_images_included_in_r²SCAN_eV": -0.12, "reference_sites_in_r²SCAN": [{"share": 0.5, "neighbours": "4 Hf at 2.14 to 2.25 Å", "Bader_charge_e": -1.36, "shift_from_the_mean_eV": 0.24}, {"is_this_atom's": true, "share": 0.5, "neighbours": "3 Hf at 2.04 to 2.14 Å", "Bader_charge_e": -1.3, "shift_from_the_mean_eV": -0.24}]}], "structure_in_r²SCAN": {"shape": "One Lu lies on a 7-fold site of Hf, with 7 O at 2.14 to 2.31 Å. One Ta lies on a 7-fold site of Hf, with 7 O at 1.91 to 2.21 Å. Those two atoms are 3.94 Å apart.", "largest_force_eV_per_Å": 0.03, "triplet_above_the_closed_shell_at_this_structure_and_k_point_eV": 4.43, "nearest_and_most_shifted_atoms": {"columns": "atom, x, y and z (Å from the defect's middle), Bader charge (e), and initial-state shift (eV; Hf 4f, Lu 4d, O 1s and Ta 4f) from its own site in the perfect crystal, or for one of the defect's own atoms from its reference", "rows": ["Lu1 -1.445 -1.323 0.224 +2.21 +0.30", "Ta2 1.445 1.323 -0.224 +2.94 -0.30", "O3 -0.153 0.307 -0.494 -1.24 +0.26", "O4 0.324 2.771 0.459 -1.26 +0.58", "O5 2.082 -0.105 1.136 -1.33 +0.32", "O6 0.755 1.945 -2.083 -1.27 +0.30", "O7 2.985 2.391 -1.151 -1.33 +0.32", "O8 0.375 -2.400 0.530 -1.31 -0.30", "O9 2.568 2.327 1.394 -1.34 +0.23", "O10 2.503 -0.213 -1.411 -1.35 +0.15", "O11 -2.139 -2.831 -1.251 -1.36 -0.23", "O12 -0.666 -0.616 2.196 -1.30 -0.29", "O13 -3.076 -0.130 1.256 -1.37 -0.27", "O14 -2.577 -2.894 1.450 -1.36 -0.15", "O15 -2.568 -0.208 -1.457 -1.36 -0.11", "Hf16 1.007 -1.738 2.397 +2.65 -0.11"]}, "references": {"Lu_Hf(-1)": "One Lu lies on a 7-fold site of Hf, with 7 O at 2.14 to 2.33 Å.", "Ta_Hf(+1)": "One Ta lies on a 7-fold site of Hf, with 7 O at 1.94 to 2.21 Å."}, "primitive_cell_Å": ["5.1136 0.0000 -0.0068", "0.0000 5.1816 0.0000", "-0.8647 0.0000 5.2237"], "supercell_matrix": [[-1, 2, -1], [1, 2, 1], [2, -1, -1]], "nearest_image_Å": 12.4}, "run_times": ["r²SCAN relaxation in VASP, with core levels and a triplet's single point, 3 runs (144 atoms): 1,001 to 1,594 s each on 16 vCPUs (AMD EPYC, Intel Xeon).", "r²SCAN relaxation of the perfect cell in VASP, with core levels (144 atoms): 401 s on 16 vCPUs (AMD EPYC).", "r²SCAN single point in VASP, and its Bader charges in critic2, 4 runs (144 atoms): 255 to 600 s each on 16 vCPUs (AMD EPYC, Intel Xeon).", "r²SCAN single points without a core hole and with each, in VASP, from a semilocal warm-up, 4 runs (144 atoms): 464 to 1,496 s each on 16 vCPUs (AMD EPYC, Intel Xeon).", "HSE06 single point without a core hole, in VASP, from a semilocal warm-up, 4 runs (144 atoms): 1,497 to 3,140 s each on 16 vCPUs (AMD EPYC, Intel Xeon).", "HSE06 single point with a core hole, in VASP, from a semilocal warm-up, 7 runs (144 atoms): 1,078 to 2,579 s each on 16 vCPUs (AMD EPYC, Intel Xeon).", "PBEsol single points without a core hole and with each, in VASP, from a semilocal warm-up, 4 runs (144 atoms): 318 to 1,017 s each on 16 vCPUs (AMD EPYC).", "PBEsol single point without a core hole, in VASP, from a semilocal warm-up (144 atoms): 178 s on 16 vCPUs (AMD EPYC)."]}